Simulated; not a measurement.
{"formula": "VWCo6", "space_group": "P-6m2", "property": "magnetic moments under pressure", "method": {"name": "r²SCAN, from cells of slightly less and more volume with the shape and atoms relaxed, at 0 K", "program": "dft", "known_error": "In our tests of r²SCAN on three strongly magnetic metals, the net moment's fall with pressure was within 12% of the measured one in two of them, but three times too small in YFe₂, and in 29 crystals whose d ln m/d ln V was 1 or more, another meta-GGA found no magnetic order in half, and typically differed by a factor of two in the rest."}, "notes": ["The values leave out spin–orbit coupling.", "The remaining notes are on the crystal's structure and ground state.", "r²SCAN puts the magnetic metals Cr, Fe and Co too low in energy beside many of their compounds, so one that has been made can seem unstable, most of all where that element is among its competing phases.", "r²SCAN can give a metal moments that are too large, or that the real one lacks, and can choose the wrong order."], "values": {"log_moment_slope_with_log_volume": 2.72, "hydrostatic_bulk_modulus_GPa": 256}, "structure": {"cell": {"a": 5.027, "c": 4.042}, "sites": [["V", "1a", 0, 0, 0], ["W", "1d", "1/3", "2/3", 0.5], ["Co", "3j", 0.505, 0.495, 0], ["Co", "3k", 0.8308, 0.1692, 0.5]], "relaxed_in": "r²SCAN", "starting_structure": "a calculated one, made by putting other elements into a structure from the Materials Project or the Crystallography Open Database and relaxing it with the learned potential PET-OMat"}, "ground_state": {"method": "r²SCAN", "program": "dft", "energy_above_hull_meV_per_atom": 74, "magnetic_order": "ferrimagnetic"}, "notes_on_the_results": {"notes": ["With 2% less and more volume (steps of 0.02 in ln V), and the shape and atoms relaxed, in the same magnetic order, the pressure changes by +5.46 and −4.79 GPa, which is a bulk modulus of 256 GPa. Each 1% of volume changes a by 0.32% and c by 0.35%.", "The integral of the spin density's size, which is 0.89 μB per atom, changes by −4.84% when squeezed and by +6.05% when stretched, so d ln m/d ln V is 2.72. The net moment changes by −0.031 and +0.083 μB per formula unit."]}, "run_times": {"this_property": ["r²SCAN relaxation in a fixed cell, 5 runs (8 atoms, 1,200 k-points, spin-polarised): from 13 s to 21 s (both of those: 3 steps) on 16 vCPUs, summing to 89 s."]}}